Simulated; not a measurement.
{"formula": "MnScInTe3", "space_group": "Pnma", "property": "magnetic ordering temperature, exchange couplings and magnons", "method": {"name": "r²SCAN linear response, with a classical Monte Carlo", "program": "The DFT code and UppASD 6.0.2"}, "notes": ["These values belong to the calculated collinear order, which may well not be the real one, and another order would have others.", "The spins are turned slightly, with all the electrons free to relax, and the energy is mapped on E = −Σ J e·e over pairs of unit vectors, so a positive J favours parallel spins.", "The model leaves out anisotropy, which can hold a collinear order against a small gain.", "The Curie–Weiss temperature is much rougher than an ordering temperature, and can have the wrong sign where couplings compete.", "A coupling's neighbours are the number of such pairs that an atom of its first site has, on average.", "With the same couplings, quantum spins S would have mean-field and Curie–Weiss temperatures (S + 1)/S times as large as these classical ones.", "The values leave out spin–orbit coupling.", "The remaining notes are on the crystal's structure and ground state.", "Without a U, the gap in r²SCAN+rVV10 of a compound with moments on an open d shell can be several times too narrow.", "r²SCAN+rVV10 can choose the wrong magnetic order, or give one to a crystal that really has none."], "caution": "Some of these results are doubtful; see the notes after them.", "structure": {"cell": {"a": 14.909, "b": 4.231, "c": 11.41}, "sites": [["Mn", "4c", 0.022, 0.25, 0.094], ["Sc", "4c", 0.4761, 0.25, 0.8461], ["In", "4c", 0.2613, 0.25, 0.5452], ["Te", "4c", 0.0915, 0.25, 0.8748], ["Te", "4c", 0.1469, 0.25, 0.2648], ["Te", "4c", 0.3997, 0.25, 0.0764]], "relaxed_in": "r²SCAN+rVV10", "starting_structure": "a calculated one from the Open Quantum Materials Database"}, "values": {"neel_temperature_K": 14, "mean_field_temperature_K": 421, "curie_weiss_temperature_K": -788, "model_keeps_the_order": false, "magnon_bandwidth_meV": null, "mean_spins_with_what_they_induce_μB": {"Mn": 4.83}, "chief_couplings": [{"pair": "Mn–Mn", "distance_Å": 3.08, "neighbours": 2, "spins": "opposed", "J_meV": -76.2}, {"pair": "Mn–Mn", "distance_Å": 4.23, "neighbours": 2, "spins": "parallel", "J_meV": -23.5}, {"pair": "Mn–Mn", "distance_Å": 6.73, "neighbours": 2, "spins": "opposed", "J_meV": -0.42}, {"pair": "Mn–Mn", "distance_Å": 9.12, "neighbours": 4, "spins": "opposed", "J_meV": -0.43}]}, "ground_state": {"method": "r²SCAN+rVV10", "program": "dft", "energy_above_hull_meV_per_atom": 39, "magnetic_order": "antiferromagnetic"}, "notes_on_the_results": {"notes": ["In this calculation it is an insulator.", "All of one atom's couplings add up to: Mn +108 meV. In such a sum each counts as positive where it favours this order. The model fades them out between 7 and 14 Å, and each sum is of the faded ones, though the chief couplings are given whole. In the model, parallel spins lie 156 meV per spin above this order, with the structure held.", "Cooled in UppASD, the model ends in a spiral or canted state, 0.42 meV per spin below this order. That gain is 0.8% of the cooled state's energy. In that state the Mn–Mn pairs at 3.08 Å that are opposed in this order have a mean cosine of −0.89, and the Mn–Mn pairs at 4.23 Å that are parallel in this order have a mean cosine of +0.57.", "In a classical Monte Carlo (UppASD) the cooled state orders at 14 K, against 421 K in mean field. That state isn't the collinear order that was calculated, but is nearly level with it and has no net moment either, so its temperatures are taken for the crystal's. In one direction its order has next to no stiffness, since its layers or chains are hardly coupled or since couplings cancel, and a lone layer or chain of such spins never quite orders. So the Monte Carlo's figure is only an estimate: the temperature at which the order spreads across the finite sample that was simulated, or across one of its layers. Whether and where the real crystal orders would depend on its anisotropy and on quantum fluctuations, which are left out. Couplings that oppose this order cancel 31% of those that favour it. The Monte Carlo's figure is sensitive to errors in that share.", "The response is on a k-mesh of 48 points, with a smearing of 0.05 eV.", "For Cr, Mn, Fe and Ni, r²SCAN's couplings are usually too strong (judging by Alaei et al., arXiv:2504.15764). Classical spins order too low, which partly hides that in the temperature."]}, "run_times": {"this_property": ["r²SCAN single point (24 atoms, 24 k-points, spin-polarised, light settings): 31 s on 16 vCPUs (Intel Xeon).", "r²SCAN single point with exchange couplings (24 atoms, 48 k-points, spin-polarised): 5.7 min on 16 vCPUs (Intel Xeon).", "UppASD, classical Heisenberg Monte Carlo temperature scan with the model's ground state (4 spins and 128 couplings per cell, supercells of some thousands of spins): 3.8 min on 2 vCPUs (AMD EPYC).", "UppASD, classical Heisenberg Monte Carlo temperature scan with the model's ground state, repeated with runs 16 times as long (4 spins and 128 couplings per cell, supercells of some thousands of spins): 18 min on 4 vCPUs (AMD EPYC).", "Together these used 3.0 vCPU-hours."]}}